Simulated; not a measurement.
{"formula": "NiPd6Cu", "space_group": "C2/m", "property": "electric field gradients and quadrupole couplings", "method": {"name": "r²SCAN", "program": "dft", "known_error": "In our tests on 74 crystals, none a known magnet or with a U, 83 quadrupole couplings lay typically 10% from the measured ones, but small ones can be far off, and in four salts with nearly degenerate d orbitals Fe's Mössbauer splittings were mostly 1.6 to 3 times too large."}, "notes": ["The gradients are those of the magnetic state, whose order, uneven filling of the orbitals or slight distortion can give a site a gradient or an asymmetry that the structure's symmetry forbids.", "The remaining notes are on the crystal's structure and ground state.", "r²SCAN can give a metal moments that are too large, or that the real one lacks, and can choose the wrong order."], "caution": "Some of these results are doubtful; see the notes after them.", "structure": {"cell": {"a": 8.596, "b": 3.848, "c": 7.613, "beta": 115.94}, "sites": [["Ni", "2a", 0, 0, 0], ["Pd", "4i", 0.2451, 0, 0.8744], ["Pd", "4i", 0.2505, 0, 0.3753], ["Pd", "4i", 0.4985, 0, 0.753], ["Cu", "2c", 0, 0, 0.5]], "relaxed_in": "r²SCAN", "starting_structure": "a calculated one from the Alexandria database"}, "values": {"sites": null}, "ground_state": {"method": "r²SCAN", "program": "dft", "energy_above_hull_meV_per_atom": 23, "magnetic_order": "ferromagnetic"}, "notes_on_the_results": {"notes": ["The gradients are for atoms at rest. Vzz is the tensor's principal value of largest size, in 10²¹ V/m², and η its asymmetry. C_Q is the size of eQVzz/h, for ⁶³Cu, which has spin 3/2 and Q = −220 mb (Stone, IAEA, INDC(NDS)-0833, 2021). A site's number counts its element's sites in the structure's order. None is given as a value, since a gradient at Cu didn't settle.", "The gradient at Cu didn't settle, since its Vzz of about +0.29 changes by 0.30 on a coarser mesh of k-points.", "Vzz at other sites: Ni −6.42 (with η = 0.88, so of unsure sign), Pd1 −1.18, Pd2 −1.21 (with η = 0.84, so of unsure sign), Pd3 −1.69. Vzz at Ni and Pd is unsure, since it changes much with the k-points.", "At another element's site that isn't called unsure, a coarser mesh of k-points may change the gradient by up to a quarter, or by 0.04 × 10²¹ V/m² where it is small."]}, "run_times": {"this_property": ["r²SCAN single point with electric field gradients, 2 runs (8 atoms, spin-polarised): 2.5 min (1,728 k-points) and 4.7 min (3,872 k-points) on 16 vCPUs (AMD EPYC)."]}}